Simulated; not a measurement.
{"formula": "VCr2Mn", "space_group": "Immm", "property": "optical response and colour of a metal", "method": {"name": "r²SCAN", "program": "dft", "known_error": "In our tests on 21 metals, its reflectance near 633 nm missed the measured one by 4 percentage points in the median, but by 19 to 28 in copper, TiN and AuAl₂, and in an earlier test by 38 in VN."}, "notes": ["The spectrum is that of independent particles, without local fields or spin–orbit coupling. The free electrons' damping isn't calculated, but taken as 0.1 eV. The transitions between bands are smeared by 0.1 eV, and their lifetimes, which would smooth peaks and dips, are left out.", "A reflectance is a flat surface's at normal incidence, and the colour is that of its mirror reflection in daylight. They and ε are means over polarisations. The film is free-standing and has that mean ε, and the sunlight is AM1.5G. The sphere is far smaller than the wavelength, and a value for a range is a mean over photon energy. The dip is the lowest clear local minimum from 390 to 750 nm, and its place is only rough.", "These are the figures of the magnetic order that is given, and can change much with that order. The plasma energy and colour can be far off if the moments are false.", "The lowest plasmon is taken as the first energy at which ε₁ rises through zero with an ε₂ under 2, or under 5 if that zero is sharp. The strongest peak of energy loss can lie far higher. Over 8 eV ε₁ often grazes zero, so the plasmon can be many eV wide, and another zero could have counted. Its energy hasn't been tested against measurement.", "The remaining notes are on the crystal's structure and ground state.", "r²SCAN puts the magnetic metals Cr, Fe and Co too low in energy beside many of their compounds, so one that has been made can seem unstable, most of all where that element is among its competing phases.", "r²SCAN can give a metal moments that are too large, or that the real one lacks, and can choose the wrong order."], "structure": {"cell": {"a": 3, "b": 4.184, "c": 8.406}, "sites": [["V", "2a", 0, 0, 0], ["Cr", "4j", 0.5, 0, 0.2463], ["Mn", "2c", 0.5, 0.5, 0]], "relaxed_in": "r²SCAN", "starting_structure": "a calculated one from the Alexandria database"}, "values": {"unscreened_plasma_energy_of_free_electrons_eV": 3.01, "least_unscreened_plasma_energy_over_polarisations_eV": 2.45, "polarisation_of_plasmon_and_onset": "along a", "lowest_plasmon_eV": 11.41, "interband_onset_eV": null, "reflectance_percent": {"450 nm": 53, "550 nm": 54, "633 nm": 55, "650 nm": 55}, "permittivity_at_633_nm": {"ε1": 10, "ε2": 28}, "dip_in_reflectance": {"wavelength_nm": 500, "reflectance_percent": 52}, "interband_ε2": {"0.5 eV": 15, "0.75 eV": 17, "1 eV": 26, "1.25 eV": 33, "1.5 eV": 32, "2 eV": 28, "3 eV": 23, "5 eV": 11}, "colour_CIELAB": {"L*": 78, "a*": 1, "b*": 1, "C*": 1}, "sunlight_absorbed_by_an_opaque_piece_percent": 45, "daylight_through_a_10_nm_film_percent": 17, "width_of_hyperbolic_range_eV": 0.0, "absorption_of_a_small_sphere_in_water_um2_per_um3": {"400 to 700 nm": 9.2, "700 to 1350 nm": 3.1}, "mean_interband_ε2_from_800_to_2500_nm": 25}, "ground_state": {"method": "r²SCAN", "program": "dft", "energy_above_hull_meV_per_atom": 28, "magnetic_order": "antiferromagnetic"}, "notes_on_the_results": {"notes": ["The free electrons' plasma energy is 3.01 eV (3.7 along a, 2.7 along b and 2.5 along c). The plasmon is given for light polarised along a, where the crystal conducts best. That polarisation's ε₁ first rises through zero at 0.66 eV, but with an ε₂ of 23 that is too damped to count as a plasmon. The lowest zero that is sharp, or has little loss, is the plasmon at 11.41 eV.", "Up to 8 eV, the mean ε₂ of the transitions between bands has local peaks of 34 at 1.4 eV and 3.8 at 7.6 eV. For light polarised along a, the ε₂ of the transitions between bands is already over 1 at 0.3 eV, the lowest energy that is looked at, so no onset is given. A clear window, in which it stays under 1 just above the plasmon, is looked for only where the plasmon lies under 5 eV.", "At 633 nm, depending on the polarisation, it reflects 56% along a, 58% along b and 51% along c, a contrast of 6 points by the unrounded values.", "The absorption of a small sphere of it in water has no strong, clear peak between 0.5 and 5 eV, but rises to 41 μm² per μm³ by 5 eV. The sphere's plasmon needs ε₁ near −3.5 and a small ε₂.", "From 3.49 eV to 3.87 eV, ε₁ is negative for one polarisation and positive for another, and that is the widest of several such stretches. But to count as hyperbolic it has to be larger in size than ε₂ in both, and no such range is 0.05 eV wide. Within that stretch it comes nearest at 3.71 eV, where ε is −0.01 + 20i along a, 1.6 + 22i along b and −1.8 + 22i along c."]}, "run_times": {"this_property": ["r²SCAN single point with independent-particle optics (8 atoms, 840 k-points, 420-point k-mesh for the optics, 131 bands, k·p interpolation between the k-points, spin-polarised): 2.0 min on 16 vCPUs (Intel Xeon)."]}}